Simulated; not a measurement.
{"formula": "Ba2NiIrO6", "space_group": "Fm-3m", "property": "phonon spectrum", "method": {"name": "harmonic phonons by finite displacements in r²SCAN+U", "program": "The DFT code for the forces and phonopy 4.13 for the interpolation, with our own scripts for the force constants and sums", "known_error": "In our tests of r²SCAN on magnetic insulators, mostly with a U, the highest optical frequency at Γ, without any longitudinal shift, was typically 1% from the measured one and at worst 35% (17 crystals), and the entropy, which lacks the spins' part, up to 22% too low (4)."}, "notes": ["The force constants are from frozen waves at 8 distinct wavevectors, on a superlattice that is at least 11 Å across.", "In its magnetic state the force constants repeat in a cell 2 times the primitive one, in which modes are counted.", "The LO–TO splitting is from Born charges and ε∞ found by perturbation theory with PBEsol+U, on the crystal as relaxed in PBEsol+U, with a U of 2.5 eV on Ir and 6.2 eV on Ni, so the longitudinal modes and the highest frequency are less sure than the rest.", "The modes are counted in a larger cell than the crystal's primitive one, and each wave holds several of the crystal's own. So Γ, the zone's boundary and a wave that doubles the cell are here the larger cell's, and no frequency counts as the crystal's value at one of those.", "The sums over the modes are given whether or not the crystal survives to each temperature, and leave out anharmonicity, thermal expansion and the spins' part.", "An instability between the calculated wavevectors could be missed, as could a weak one to a uniform strain.", "The Debye temperature is that of a Debye spectrum with the same mean frequency, and can lie far from the usual one, which rests on the sound waves.", "The dispersion's lines are in the reciprocal axes of the conventional cell, and run from Γ up to the wave that doubles the cell in which modes are counted, so each point also has the modes that are folded onto it. A point with * is interpolated, which is least sure for the lowest branches, and can make a real mode imaginary. At ζ = 0 the longitudinal modes have their shift for that direction. The moments make some equivalent directions unlike. Each line is only one of those, and its indices don't say which.", "Wavevectors q are in the reciprocal axes of the conventional cell.", "The values leave out spin–orbit coupling.", "The remaining notes are on the crystal's structure and ground state.", "With spin–orbit coupling a gap in r²SCAN+U is usually too narrow, so it needn't be nearer the real one than the gap without.", "The magnetic orders were compared without spin–orbit coupling, which is strong on Ir, and can change which is lowest.", "r²SCAN+U can choose the wrong magnetic order, or give one to a crystal that really has none."], "caution": "The crystal's structure or ground state is in some doubt; see the notes after the results.", "values": {"has_imaginary_modes": false, "highest_frequency_cm-1": 730, "dispersion_in_the_larger_cell_cm-1": {"(ζ, 0, 0)": {"ζ = 0": [0, 0, 0, 96, 97, 97, 101, 101, 123, 124, 124, 130, 130, 133, 134, 134, 137, 139, 143, 149, 149, 156, 193, 202, 204, 206, 207, 232, 235, 236, 280, 288, 290, 299, 300, 308, 329, 341, 342, 344, 358, 359, 372, 373, 374, 389, 403, 415, 546, 550, 551, 566, 566, 572, 573, 584, 647, 665, 699, 730], "ζ = 1/2*": [63, 66, 96, 97, 98, 99, 101, 103, 110, 111, 114, 129, 132, 135, 139, 140, 150, 156, 160, 179, 184, 190, 191, 201, 204, 204, 204, 208, 217, 234, 286, 296, 302, 304, 305, 308, 333, 343, 344, 351, 354, 357, 365, 367, 395, 400, 408, 412, 535, 548, 557, 571, 571, 572, 576, 576, 661, 687, 692, 725], "ζ = 1": [96, 96, 97, 97, 97, 97, 100, 100, 101, 101, 130, 130, 130, 130, 148, 148, 149, 149, 160, 160, 193, 193, 204, 204, 207, 207, 229, 229, 233, 233, 294, 294, 304, 304, 318, 318, 340, 340, 341, 341, 350, 350, 358, 358, 408, 408, 416, 416, 554, 554, 567, 567, 568, 568, 583, 583, 661, 661, 701, 701]}, "(ζ, ζ, 0)": {"ζ = 0": [0, 0, 0, 96, 97, 97, 101, 101, 123, 124, 124, 130, 130, 133, 133, 134, 137, 139, 144, 149, 149, 155, 193, 202, 204, 206, 208, 232, 235, 236, 280, 288, 290, 299, 300, 308, 329, 341, 341, 344, 358, 359, 372, 373, 374, 389, 403, 415, 546, 550, 551, 566, 566, 573, 573, 584, 647, 665, 699, 730], "ζ = 1/4*": [40, 47, 79, 94, 95, 96, 101, 106, 115, 118, 120, 126, 133, 135, 137, 143, 144, 152, 159, 159, 160, 172, 195, 202, 204, 204, 207, 218, 228, 229, 282, 286, 295, 303, 304, 311, 331, 342, 344, 349, 355, 358, 370, 371, 383, 397, 404, 415, 535, 536, 553, 565, 573, 576, 578, 580, 659, 681, 697, 729], "ζ = 1/2": [74, 74, 82, 83, 100, 101, 109, 111, 111, 111, 121, 123, 134, 135, 142, 143, 155, 156, 182, 182, 183, 189, 189, 190, 202, 208, 210, 210, 212, 216, 283, 286, 289, 300, 320, 321, 333, 343, 348, 349, 355, 358, 366, 366, 395, 405, 406, 414, 525, 526, 559, 560, 573, 574, 581, 581, 680, 686, 711, 715]}, "(ζ, ζ, ζ)": {"ζ = 0": [0, 0, 0, 96, 97, 97, 101, 101, 123, 124, 124, 130, 130, 133, 133, 134, 137, 139, 143, 149, 149, 155, 193, 203, 204, 206, 208, 232, 234, 237, 280, 288, 290, 299, 300, 308, 332, 341, 341, 344, 358, 359, 372, 373, 374, 387, 403, 415, 546, 550, 551, 566, 566, 573, 573, 584, 647, 665, 699, 730], "ζ = 1/4*": [51, 51, 87, 89, 96, 99, 102, 109, 113, 116, 116, 122, 137, 138, 140, 140, 152, 154, 158, 165, 168, 170, 193, 198, 204, 209, 209, 217, 225, 228, 276, 285, 295, 303, 308, 309, 334, 342, 343, 347, 359, 360, 368, 370, 388, 400, 405, 411, 535, 536, 545, 555, 576, 576, 577, 581, 669, 683, 705, 727], "ζ = 1/2": [83, 83, 83, 83, 101, 101, 101, 101, 104, 104, 118, 118, 143, 143, 144, 144, 164, 164, 182, 182, 183, 183, 185, 185, 211, 211, 214, 214, 219, 219, 267, 267, 307, 307, 315, 315, 340, 340, 351, 351, 357, 357, 360, 360, 407, 407, 410, 410, 526, 526, 528, 528, 581, 581, 586, 586, 699, 699, 713, 713]}}, "density_of_states": {"bin_width_cm-1": 40, "percent_of_modes": [0, 2, 15, 13, 8, 11, 1, 9, 10, 5, 5, 0, 0, 6, 8, 0, 2, 4, 1]}, "mean_frequency_cm-1": 299, "mean_frequency_by_element_cm-1": {"Ba": 113, "Ni": 194, "Ir": 205, "O": 394}, "debye_temperature_of_the_mean_frequency_K": 573, "widest_gap_cm-1": 109, "branch_groups": [{"branches": 30, "range_cm-1": [0, 237], "kinetic_energy_percent": {"Ba": 40, "O": 25, "Ni": 20, "Ir": 15}}, {"branches": 18, "range_cm-1": [267, 416], "kinetic_energy_percent": {"O": 94}}, {"branches": 8, "range_cm-1": [525, 587], "kinetic_energy_percent": {"O": 95}}, {"branches": 4, "range_cm-1": [647, 730], "kinetic_energy_percent": {"O": 97}}], "zero_point_energy_meV_per_atom": 55.6, "vibrational_free_energy_meV_per_atom": {"50 K": 55, "100 K": 53, "200 K": 42, "298 K": 22, "600 K": -78, "1000 K": -267}, "vibrational_entropy_J_per_K_mol_atoms": {"50 K": 1.7, "100 K": 6.4, "200 K": 15.8, "298 K": 23.4, "600 K": 38.9, "1000 K": 51.2}, "isochoric_heat_capacity_J_per_K_mol_atoms": {"50 K": 4.0, "100 K": 10.0, "200 K": 17.1, "298 K": 20.4, "600 K": 23.6, "1000 K": 24.4}, "isochoric_specific_heat_at_298_K_J_per_g_K": 0.329, "mean_on_site_force_constant_N_per_m": {"Ba": 115, "Ni": 138, "Ir": 715, "O": 172}, "rms_displacement_along_one_axis_at_298_K_Å": {"Ba": 0.073, "Ni": 0.068, "Ir": 0.052, "O": 0.084}, "rms_displacement_along_one_axis_at_0_K_Å": {"Ba": 0.034, "Ni": 0.04, "Ir": 0.025, "O": 0.058}}, "structure": {"cell": {"a": 8.056}, "sites": [["Ba", "8c", 0.25, 0.25, 0.25], ["Ni", "4a", 0, 0, 0], ["Ir", "4b", 0.5, 0.5, 0.5], ["O", "24e", 0.2591, 0, 0]], "relaxed_in": "r²SCAN+U (U = 2.4 eV on Ni)", "starting_structure": "a calculated one from the Alexandria database"}, "ground_state": {"method": "r²SCAN+U", "program": "dft", "energy_above_hull_meV_per_atom": 0, "magnetic_order": "antiferromagnetic"}, "notes_on_the_results": {"notes": ["At Γ the optical modes are at 96, 97, 97, 101, 101, 123, 124, 124, 130, 130, 133, 133, 134, 134, 137, 139, 149, 149, 155, 193, 202, 204, 206, 206, 208, 232, 236, 280, 288, 289, 299, 300, 308, 329, 341, 341, 343, 344, 358, 359, 372, 373, 374, 403, 415, 546, 550, 551, 566, 566, 572, 573, 573, 584, 665, 699 and 730 cm⁻¹. That is without the field of a longitudinal wave, which raises no mode above the highest.", "On the zone's boundary, where a wave doubles the cell, the lowest mode at each point is 63 cm⁻¹ at q = (1/2, 0, 0), 74 cm⁻¹ at q = (1/2, 1/2, 0), 83 cm⁻¹ at q = (1/2, 1/2, 1/2), 96 cm⁻¹ at q = (1, 0, 0) and 96 cm⁻¹ at q = (1, 1/2, 0). The softest has 56% of its kinetic energy on Ba, 26% on Ir and 11% on O. Ba moves furthest.", "The forces are those of its calculated antiferromagnetic order at 0 K.", "The remaining notes are on the crystal's structure and ground state.", "In its magnetic order, a distortion shifts atoms by up to 0.01 Å, which is averaged out in the structure that is given.", "The ground state's band edges weren't searched for again with spin–orbit coupling, so its gap with that may be too wide.", "The crystal has moments on Ir, which has no U, and in our tests on such compounds the gap in r²SCAN+U was typically a third of HSE06's."]}, "run_times": {"this_property": ["r²SCAN+U single point, 85 runs (spin-polarised): from 60 s (40 atoms, 128 k-points) to 5.7 min (80 atoms, 64 k-points) on 16 vCPUs (AMD EPYC), summing to 4.7 h.", "PBEsol+U single point (40 atoms, 16 k-points, spin-polarised): 35 s on 4 vCPUs (AMD EPYC).", "PBEsol+U single point, 2 runs (40 atoms, spin-polarised): 36 s (80 k-points) and 41 s (96 k-points) on 16 vCPUs (AMD EPYC).", "PBEsol+U relaxation (40 atoms, 36 k-points, spin-polarised, 5 steps): 23 s on 16 vCPUs (AMD EPYC).", "PBEsol+U single point with band energies, 2 runs (40 atoms, 80 k-points, spin-polarised): 36 s (bands at 13 k-points) and 84 s (bands at 78 k-points) on 16 vCPUs (AMD EPYC).", "PBEsol+U DFPT permittivity and Born charges with their ground state (40 atoms, 80 k-points, further k-points of its own for the field's response, spin-polarised): 4.8 min on 16 vCPUs (AMD EPYC).", "phonopy, phonon spectrum and thermal properties from given force constants (20 atoms): 4 s on 4 vCPUs (AMD EPYC).", "phonopy, phonon density of states from given force constants (20 atoms): 3 s on 4 vCPUs (AMD EPYC).", "phonopy, phonon dispersion from given force constants (20 atoms): 2 s on 4 vCPUs (AMD EPYC).", "Together these used 77 vCPU-hours."]}}